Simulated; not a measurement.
{"formula": "C28H40N2", "space_group": "P-1", "property": "refractive index and optical absorption", "method": {"name": "r²SCAN+rVV10 by independent particles, moved to HSE06's gap, without excitons, local fields, phonons or spin–orbit coupling", "program": "dft", "known_error": "In our tests on three crystals of molecules or rare-gas atoms the refractive index was 6 to 9% too high, partly because their relaxed cells are denser than the measured ones."}, "notes": ["Local fields, which are strong in a molecule or a molecular ion, would lower the index most along its bonds, and can halve the birefringence.", "The onsets rest on HSE06's gap, which is too narrow in such crystals, and leave out excitons, which lower a real edge and so take back much of that error, or reverse it. In our two tests, that gap lay 0.3 and 0.4 eV above the measured edge of absorption.", "The remaining notes are on the crystal's structure and ground state.", "In a crystal of molecules, the gap in r²SCAN+rVV10 was typically 35 to 45% narrower than by G₀W₀ in our tests."], "caution": "Some of these results are doubtful; see the notes after them.", "structure": {"cell": {"a": 5.645, "b": 10.273, "c": 11.191, "alpha": 108.27, "beta": 98.99, "gamma": 100.95}, "sites": [["C", "2i", 0.0178, 0.4338, 0.4545], ["C", "2i", 0.0322, 0.2221, 0.8753], ["C", "2i", 0.0425, 0.08, 0.7812], ["C", "2i", 0.0501, 0.8007, 0.0067], ["C", "2i", 0.0576, 0.8131, 0.6145], ["C", "2i", 0.12, 0.1203, 0.4227], ["C", "2i", 0.1236, 0.9881, 0.3385], ["C", "2i", 0.1573, 0.4472, 0.3538], ["C", "2i", 0.1522, 0.7138, 0.1874], ["C", "2i", 0.2194, 0.0112, 0.8146], ["C", "2i", 0.2317, 0.8799, 0.7339], ["C", "2i", 0.2873, 0.3287, 0.9219], ["C", "2i", 0.3109, 0.1893, 0.5481], ["C", "2i", 0.425, 0.8097, 0.7728], ["H", "2i", 0.0619, 0.7002, 0.9388], ["H", "2i", 0.0791, 0.1571, 0.0445], ["H", "2i", 0.0668, 0.4977, 0.294], ["H", "2i", 0.1092, 0.7025, 0.2761], ["H", "2i", 0.1459, 0.609, 0.1203], ["H", "2i", 0.1695, 0.3439, 0.2932], ["H", "2i", 0.2324, 0.8754, 0.0359], ["H", "2i", 0.2539, 0.272, 0.6169], ["H", "2i", 0.263, 0.939, 0.3702], ["H", "2i", 0.2764, 0.4281, 0.9916], ["H", "2i", 0.3501, 0.3518, 0.8416], ["H", "2i", 0.3432, 0.517, 0.3995], ["H", "2i", 0.3419, 0.7788, 0.2115], ["H", "2i", 0.3526, 0.0604, 0.9072], ["H", "2i", 0.3407, 0.1107, 0.5918], ["H", "2i", 0.3439, 0.7122, 0.788], ["H", "2i", 0.4288, 0.2906, 0.9696], ["H", "2i", 0.4898, 0.2373, 0.5334], ["H", "2i", 0.4436, 0.1193, 0.1378], ["H", "2i", 0.4706, 0.2189, 0.3017], ["N", "2i", 0.0733, 0.6821, 0.5301]], "relaxed_in": "r²SCAN+rVV10", "starting_structure": "a measured one from the Crystallography Open Database"}, "values": {"refractive_index_at_long_wavelengths": 1.69, "electronic_permittivity": 2.85, "refractive_index_at_589_nm": 1.72, "refractive_index_at_589_nm_by_polarisation": {"at 42° from c": 1.59, "at 49° from a": 1.73, "at 28° from b": 1.84}, "birefringence_at_long_wavelengths": 0.216, "birefringence_at_589_nm": 0.247, "abbe_number": 27, "onset_of_direct_absorption_at_1_per_μm_eV": 3.51, "onset_above_band_gap_eV": 0.04, "onset_of_direct_absorption_at_10_per_μm_eV": 5.14, "direct_absorption_at_589_nm_per_μm": 0, "efficiency_of_an_ideal_solar_cell_0.5_μm_thick_by_direct_absorption_percent": 0.8}, "ground_state": {"method": "r²SCAN+rVV10", "program": "dft", "energy_above_hull_meV_per_atom": 99, "magnetic_order": "none"}, "notes_on_the_results": {"notes": ["Every transition is moved up by 0.95 eV, which makes the least direct gap 3.48 eV, as in HSE06. That is also its band gap.", "The transition across r²SCAN+rVV10's least direct gap, at Γ, is forbidden or nearly so: its Kane energy 2|p|²/m is under 0.01 eV. The first transition at that point whose mean Kane energy is 1 eV or more lies 1.79 eV higher.", "Some polarisation reaches 1 per μm at 3.49 eV, but from 4.39 to 5.09 eV none does, and only at 5.16 eV do they all. The first polarisation lies nearly perpendicular to the ac plane and the last at 37° from a, 88° apart. In between, the strongest absorption falls back to 0.00 per μm, at 3.87 eV.", "Up to 10 eV, the mean ε₂, smoothed by 0.1 eV, has peaks of 0.22 at 3.6 eV, 4.4 at 5.5 eV and 4.3 at 5.9 eV.", "A weaker band lies below the main absorption, and the onset at 1 per μm may be either's.", "The remaining notes are on the crystal's structure and ground state.", "Its volume ends 8% smaller than in the measured structure from which it began. The calculation leaves out thermal and zero-point expansion."]}, "run_times": {"this_property": ["HSE06 single point with band energies (70 atoms, 16 k-points, bands at 4 k-points): 15 s on 32 vCPUs (AMD EPYC).", "r²SCAN+rVV10 single point with independent-particle optics (70 atoms, 36 k-points, 18-point k-mesh for the optics, 235 bands, k·p interpolation between the k-points): 77 s on 16 vCPUs (Intel Xeon).", "r²SCAN+rVV10 single point with independent-particle optics (70 atoms, 36 k-points, 1 k-point for the optics, 94 empty bands): 44 s on 16 vCPUs (Intel Xeon).", "Together these used 40 vCPU-minutes."]}}